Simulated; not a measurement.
{"formula": "BaAg2Bi2O6", "space_group": "C2/m", "property": "optical response and colour of a metal", "method": {"name": "r²SCAN", "program": "dft", "known_error": "In our tests on 21 metals, its reflectance near 633 nm missed the measured one by 4 percentage points in the median, but by 19 to 28 in copper, TiN and AuAl₂, and in an earlier test by 38 in VN."}, "notes": ["The spectrum is that of independent particles, without local fields or spin–orbit coupling. The free electrons' damping isn't calculated, but taken as 0.1 eV. The transitions between bands are smeared by 0.1 eV, and their lifetimes, which would smooth peaks and dips, are left out.", "A reflectance is a flat surface's at normal incidence, and the colour is that of its mirror reflection in daylight. They and ε are means over polarisations. The film is free-standing and has that mean ε, and the sunlight is AM1.5G. The sphere is far smaller than the wavelength, and a value for a range is a mean over photon energy.", "The remaining notes are on the crystal's structure and ground state.", "r²SCAN puts Cu's and Ag's filled d levels too high, so such a compound's gap is typically 0.8 to 1.5 eV too narrow, and can close."], "structure": {"cell": {"a": 6.459, "b": 10.771, "c": 6.985, "beta": 113.98}, "sites": [["Ag", "4g", 0, 0.1988, 0], ["Ba", "2c", 0, 0, 0.5], ["Bi", "4h", 0, 0.3406, 0.5], ["O", "4i", 0.4515, 0, 0.669], ["O", "8j", 0.1246, 0.1951, 0.3209]], "relaxed_in": "r²SCAN", "starting_structure": "a calculated one from the Alexandria database"}, "values": {"unscreened_plasma_energy_of_free_electrons_eV": null, "polarisation_of_plasmon_and_onset": "none, as they are those of the mean ε", "lowest_plasmon_eV": null, "interband_onset_eV": null, "reflectance_percent": {"450 nm": 12, "550 nm": 13, "633 nm": 12, "650 nm": 13}, "permittivity_at_633_nm": {"ε1": 3.7, "ε2": 1.6}, "interband_ε2": {"0.5 eV": 20, "0.75 eV": 6.7, "1 eV": 2.2, "1.25 eV": 0.87, "1.5 eV": 1.2, "2 eV": 1.6, "3 eV": 0.91, "5 eV": 5.1}, "colour_CIELAB": {"L*": 42, "a*": 0, "b*": 1, "C*": 1}, "sunlight_absorbed_by_an_opaque_piece_percent": 80, "daylight_through_a_10_nm_film_percent": 82, "width_of_hyperbolic_range_eV": 0.5, "absorption_of_a_small_sphere_in_water_um2_per_um3": {"400 to 700 nm": 5.9, "700 to 1350 nm": 10}, "mean_interband_ε2_from_800_to_2500_nm": 5.1}, "ground_state": {"method": "r²SCAN", "program": "dft", "energy_above_hull_meV_per_atom": 156, "magnetic_order": "none"}, "notes_on_the_results": {"notes": ["In this method it is a semimetal, whose few free carriers depend on how the Fermi level is smeared. Their plasma energy comes out about 0.6 eV (0.9 along a, 0.6 along b and 0.3 perpendicular to the ab plane), which is too rough to count as a value, and the plasmon gets none either.", "Up to 8 eV, the mean ε₂ of the transitions between bands has local peaks of 2.0 at 1.7 eV and 5.7 at 5.6 eV. It is already over 1 at 0.3 eV, the lowest energy that is looked at, so no onset is given. But it falls under 1 higher up. Counting only energies below 5 eV, it stays there longest from 2.67 eV, and that stretch ends at 3.13 eV.", "At 633 nm, depending on the polarisation, the reflectance runs from 10 to 18%, a contrast of 8 points.", "Between 0.5 and 5 eV, a small sphere of it in water absorbs with its most prominent peak at 1.06 eV, where its cross-section for each volume is 33 μm² per μm³ and ε is −3.3 + 1.4i for the polarisation that absorbs most. The sphere's plasmon needs ε₁ near −3.5 and a small ε₂.", "From 0.68 eV to 1.18 eV the crystal is hyperbolic: ε₁ is negative for one polarisation and positive for another, and in both larger in size than ε₂. The loss matters least at 1.00 eV, where ε is −4.8 + 1.9i along a and 5.4 + 0.15i perpendicular to the ab plane. Its lower end is set by the negative ε₁, and just beyond it ε is −19 + 21i along a. Its upper end is set by the negative ε₁, and just beyond it ε is −0.77 + 0.88i along a.", "The remaining notes are on the crystal's structure and ground state.", "The crystal's relaxation began in space group P-1 with 11 atoms in the primitive cell, and ended within 0.03 Å of the higher symmetry of space group C2/m."]}, "run_times": {"this_property": ["r²SCAN single point with independent-particle optics (11 atoms, 294 k-points, 126 bands, k·p interpolation between the k-points): 48 s on 16 vCPUs (AMD EPYC)."]}}